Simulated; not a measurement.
{"formula": "Mn3Cr3Sn2O16", "space_group": "Cm", "property": "electric field gradients and quadrupole couplings", "method": {"name": "r²SCAN+U (U = 1.7 eV on Mn and 1 eV on Cr)", "program": "dft", "known_error": "In our tests on 74 crystals, none a known magnet or with a U, 83 quadrupole couplings lay typically 10% from the measured ones, but small ones can be far off, and in four salts with nearly degenerate d orbitals Fe's Mössbauer splittings were mostly 1.6 to 3 times too large."}, "notes": ["The gradients are for atoms at rest. Vzz is the tensor's principal value of largest size. A coupling is the size of eQVzz/h, for the isotope's tabulated quadrupole moment Q (Stone, IAEA, INDC(NDS)-0833, 2021). A site's number counts its element's sites in the structure's order.", "Spin–orbit coupling is left out, which can move the gradients at and beside Sn. In our tests it moved some heavy elements' by next to nothing, and Bi's in Bi₂Se₃ by over half.", "The gradients are those of the magnetic state, whose order, uneven filling of the orbitals or slight distortion can give a site a gradient or an asymmetry that the structure's symmetry forbids. Where it makes a site's atoms differ, the largest is given. An NQR line leaves out the hyperfine field of that order, which would split it.", "The remaining notes are on the crystal's structure and ground state.", "In our tests on oxides, the gap in r²SCAN with a U missed measured ones by 0.5 eV on average, and was about as often too wide as too narrow.", "r²SCAN+U can choose the wrong magnetic order, or give one to a crystal that really has none."], "caution": "Some of these results are doubtful; see the notes after them.", "values": {"sites": {"Mn1": {"Vzz_1e21_V_per_m2": -3.23, "asymmetry": 0.1, "Vzz_axis": "at 20° to its shortest bond (to O)", "isotope": "55Mn", "quadrupole_coupling_size_MHz": 25.8, "highest_NQR_line_MHz": 7.73}, "Mn2": {"Vzz_1e21_V_per_m2": -2.12, "asymmetry": 0.41, "Vzz_axis": "at 65° to its shortest bond (to O)", "isotope": "55Mn", "quadrupole_coupling_size_MHz": 16.9, "highest_NQR_line_MHz": 4.92}, "Cr1": {"Vzz_1e21_V_per_m2": -7.44, "asymmetry": 0.15, "isotope": "53Cr", "quadrupole_coupling_size_MHz": 27.0, "highest_NQR_line_MHz": 13.5}, "Cr2": {"Vzz_1e21_V_per_m2": -8.92, "asymmetry": 0.09, "isotope": "53Cr", "quadrupole_coupling_size_MHz": 32.4, "highest_NQR_line_MHz": 16.2}, "Sn1": {"Vzz_1e21_V_per_m2": -7.1, "asymmetry": 0.15}, "Sn2": {"Vzz_1e21_V_per_m2": -6.75, "asymmetry": 0.04}, "O1": {"Vzz_1e21_V_per_m2": -10.1, "asymmetry": 0.41, "isotope": "17O", "quadrupole_coupling_size_MHz": 6.22, "highest_NQR_line_MHz": 1.81}, "O2": {"Vzz_1e21_V_per_m2": -3.32, "asymmetry": 0.87, "isotope": "17O", "quadrupole_coupling_size_MHz": 2.05, "highest_NQR_line_MHz": 0.555}, "O3": {"Vzz_1e21_V_per_m2": -4.0, "asymmetry": 0.56, "isotope": "17O", "quadrupole_coupling_size_MHz": 2.48, "highest_NQR_line_MHz": 0.704}, "O4": {"Vzz_1e21_V_per_m2": 4.96, "asymmetry": 0.94, "isotope": "17O", "quadrupole_coupling_size_MHz": 3.07, "highest_NQR_line_MHz": 0.821}, "O5": {"Vzz_1e21_V_per_m2": -4.13, "asymmetry": 0.45, "isotope": "17O", "quadrupole_coupling_size_MHz": 2.56, "highest_NQR_line_MHz": 0.739}, "O6": {"Vzz_1e21_V_per_m2": -6.62, "asymmetry": 0.04, "isotope": "17O", "quadrupole_coupling_size_MHz": 4.1, "highest_NQR_line_MHz": 1.23}, "O7": {"Vzz_1e21_V_per_m2": -2.73, "asymmetry": 0.37, "isotope": "17O", "quadrupole_coupling_size_MHz": 1.69, "highest_NQR_line_MHz": 0.495}, "O8": {"Vzz_1e21_V_per_m2": -3.75, "asymmetry": 0.88, "isotope": "17O", "quadrupole_coupling_size_MHz": 2.32, "highest_NQR_line_MHz": 0.626}, "O9": {"Vzz_1e21_V_per_m2": -5.26, "asymmetry": 0.95, "isotope": "17O", "quadrupole_coupling_size_MHz": 3.25, "highest_NQR_line_MHz": 0.867}, "O10": {"Vzz_1e21_V_per_m2": -6.01, "asymmetry": 0.8, "isotope": "17O", "quadrupole_coupling_size_MHz": 3.72, "highest_NQR_line_MHz": 1.02}, "O11": {"Vzz_1e21_V_per_m2": -5.67, "asymmetry": 0.61, "isotope": "17O", "quadrupole_coupling_size_MHz": 3.51, "highest_NQR_line_MHz": 0.991}, "O12": {"Vzz_1e21_V_per_m2": -6.24, "asymmetry": 0.61, "isotope": "17O", "quadrupole_coupling_size_MHz": 3.86, "highest_NQR_line_MHz": 1.09}}}, "structure": {"cell": {"a": 9.97, "b": 5.731, "c": 9.358, "beta": 90.04}, "sites": [["Mn", "2a", 0, 0, 0], ["Mn", "4b", 0.0874, 0.2524, 0.4991], ["Cr", "2a", 0.3371, 0, 0.4922], ["Cr", "4b", 0.2513, 0.2499, 0.9949], ["Sn", "2a", 0.5048, 0, 0.7735], ["Sn", "2a", 0.8427, 0, 0.2755], ["O", "2a", 0.0142, 0, 0.3901], ["O", "2a", 0.1659, 0, 0.0985], ["O", "2a", 0.1691, 0, 0.5979], ["O", "2a", 0.3372, 0, 0.898], ["O", "2a", 0.5104, 0, 0.3921], ["O", "2a", 0.6546, 0, 0.6146], ["O", "2a", 0.695, 0, 0.1126], ["O", "2a", 0.8412, 0, 0.8904], ["O", "4b", 0.0919, 0.2437, 0.892], ["O", "4b", 0.2557, 0.2422, 0.3938], ["O", "4b", 0.4121, 0.2774, 0.1145], ["O", "4b", 0.432, 0.2219, 0.6127]], "relaxed_in": "r²SCAN+U (U = 1.7 eV on Mn and 1 eV on Cr)", "starting_structure": "a calculated one from the Alexandria database"}, "ground_state": {"method": "r²SCAN+U", "program": "dft", "energy_above_hull_meV_per_atom": 118, "magnetic_order": "ferromagnetic", "kind_of_order_is_decided_in_this_method": false}, "notes_on_the_results": {"notes": ["By Löwdin's projections, Mn1's d orbitals hold 4.97 electrons, and dxy + dx²−y² − (dxz + dyz)/2 − dz² is −0.03, with z along the axis of Vzz; Mn2's d orbitals hold 4.96 electrons, and dxy + dx²−y² − (dxz + dyz)/2 − dz² is 0.00, with z along the axis of Vzz. These counts move charge from anions to cations, so they compare only between sites with like neighbours, and to about 0.03 electron. A positive imbalance makes Vzz more positive, but uneven p orbitals, which aren't counted, often outweigh it.", "Where the asymmetry is near 1, Vzz's sign and axis say little.", "The remaining notes are on the crystal's structure and ground state.", "The magnetic order is undecided, since the lowest states are too close to rank with confidence.", "The electrons with a U may settle in several states, and this is the lowest that a search found in this cell."]}, "run_times": {"this_property": ["r²SCAN+U single point with electric field gradients (24 atoms, 160 k-points, spin-polarised): 86 s on 16 vCPUs (AMD EPYC).", "r²SCAN+U single point (24 atoms, 160 k-points, spin-polarised): 1.9 min on 16 vCPUs (AMD EPYC).", "Together these used 53 vCPU-minutes."]}}